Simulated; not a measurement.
{"material": "amorphous SiO₂/largely crystalline HfO₂ with an oxide layer of 75% Sn and 25% Ti", "family": "dipole layers between amorphous silica and largely crystalline hafnia", "design": {"dopant": "Ti", "codopant": "Sn", "share": 75}, "added_cations_1e14_per_cm2": {"Sn": 5.44, "Ti": 1.81}, "method": "Learned potentials made this structure. NEP89 quenched the two films, and PET-MAD relaxed them, and then, with every mass set to 25 u, melted the middle of the stack at 5000 K, held it at 3200 K for 4.5 ps, cooled it to 1400 K in 9 ps and then to 100 K, and relaxed it. r²SCAN at 500 eV (PAW, Γ point, dipole correction) then relaxed it for up to 12 steps, towards 0.12 eV/Å. Atoms tagged 0 stayed where the potentials put them, and those tagged 2 moved as one body. The undoped stacks' and crystalline oxides' values were calculated beforehand in the DFT code, with the same PAW files. A threshold shift is the vacuum step of a blank, which is the same stack with a layer of HfO₂, less this stack's.", "check_against_measurements": "This method missed its check: for six elements, differences between mean shifts were 0.32 V off, where 0.25 was allowed and predicting no change gives 0.44. That supports a large change's direction, and not its size. The other quantities are unchecked. No measured shift was compared for Sn. Measured with Ti alone, in other stacks: about +0.25 V for 1 nm of its oxide (Maeng et al., Applied Physics Letters 96, 082905, 2010).", "limits": "There is no silicon channel, gate metal or fixed charge, and the layer was put at the interface by hand. The potentials have no explicit long-range electrostatics. PET-MAD's energies favour large dipoles more than r²SCAN's do, so it probably exaggerates differences between layers. The slab's free faces can set its gap. The melt's height is fixed by an assumed volume for each oxide, which the added thickness mostly repeats.", "note": "This is one small glass. Its step scatters from glass to glass by 0.6 to 1.2 V, depending on the layer, so only the mean of many is a prediction. A state's shares are as the DFT code divides it among the atoms, and another division would give other shares.", "zero_of_the_shifts": "The blank only adds HfO₂ to HfO₂, which should shift nothing, yet its vacuum step lies 0.26 ± 0.05 V from that of the stack with no layer, for an unknown cause. So the zero of these shifts is unsure by about that much, and those from the blank were mostly more negative than the measured ones. This layer's mean shift is negative from the blank and positive from the stack with no layer, so the calculation doesn't show which way it moves a threshold.", "threshold_shift_of_all_cells_V": {"mean": -0.177, "standard_error": 0.064, "cells": 120, "mean_from_the_stack_with_no_layer": 0.059}, "r2SCAN": {"vacuum_step_hafnia_less_silica_eV": -1.176, "slab_gap_eV": 2.296, "highest_filled_state_shares": {"O": 0.95, "Si": 0.01, "Hf": 0.04, "Sn": 0.0, "Ti": 0.0}, "lowest_empty_state_shares": {"O": 0.56, "Si": 0.03, "Hf": 0.02, "Sn": 0.36, "Ti": 0.03}, "threshold_shift_V": -0.119, "largest_force_left_eV_per_angstrom": 0.106, "dopants": {"Sn": {"effective_coordination_number": 4.68, "oxygen_bond_angstrom": 2.006, "share_of_its_oxygens_on_Si": 0.4, "share_of_its_oxygens_on_Hf": 0.48}, "Ti": {"effective_coordination_number": 4.37, "oxygen_bond_angstrom": 1.889, "share_of_its_oxygens_on_Si": 0.5, "share_of_its_oxygens_on_Hf": 0.5}}, "Si_O_Si_bridges": 38, "oxygens_on_one_Si": 20, "O_O_bonds": 0}, "structure_from_the_learned_potentials": {"cell_angstrom": [10.5, 10.5, 29.0], "elements": "O O Si O O O O Si O O O Si O O O Si O Si Si O O O O O O O Si O Si Si O O O Si O O Si O Si O Si O O O O Si O O Si O Si O O O O Si O O Si O O Si Si O O Si Si O Si Si O O O O Hf O O O O O O O O O Hf Hf O Hf Hf O O Hf O Hf O O O Hf O Hf Hf O O O O O O Hf Hf O O O Hf Hf O O Hf O Hf O O Hf O O O Hf O O O O Hf Hf O Hf O O O Hf O O O O Hf Hf Sn O O O Sn O Sn Sn O O O O O Sn Ti Sn O Ti O O O O O O", "tags": "100010011000011001001011001001101010111110011001111100111000010011110011221211122212221211122112112121212221221112121211222212211112221121112121111111111111111111111111", "positions_angstrom": [[6.428, 8.93, 9.854], [10.329, 9.98, 5.4], [3.38, 1.358, 6.104], [6.757, 5.049, 8.297], [0.909, 9.936, 9.803], [6.169, 8.656, 5.6], [4.841, 9.188, 7.782], [3.405, 9.922, 11.846], [5.285, 5.73, 10.556], [3.032, 5.545, 5.175], [8.821, 7.913, 5.476], [7.364, 7.682, 6.144], [7.902, 3.769, 6.328], [9.929, 0.252, 13.598], [2.851, 1.73, 10.031], [0.332, 0.782, 6.219], [10.494, 8.426, 7.509], [4.161, 2.03, 9.101], [10.331, 9.633, 8.598], [9.469, 2.91, 8.324], [6.921, 3.653, 10.593], [4.723, 3.605, 8.924], [6.616, 4.704, 13.056], [5.321, 0.887, 9.376], [10.488, 4.592, 6.62], [1.016, 7.548, 5.21], [10.305, 3.424, 9.651], [3.54, 8.05, 5.838], [9.413, 3.357, 6.764], [9.926, 9.147, 13.651], [7.942, 3.824, 15.133], [0.295, 0.471, 7.822], [0.362, 2.069, 10.388], [10.304, 8.426, 5.878], [3.901, 9.43, 10.354], [1.853, 0.997, 5.783], [1.319, 9.618, 15.813], [8.752, 8.522, 14.595], [5.453, 0.797, 13.503], [8.8, 2.516, 12.835], [1.49, 0.87, 10.432], [9.912, 2.078, 5.896], [6.963, 6.157, 5.84], [6.012, 2.256, 13.911], [0.918, 4.501, 9.095], [3.625, 4.202, 5.941], [1.872, 6.428, 7.341], [2.007, 0.591, 15.656], [7.806, 8.291, 9.262], [1.184, 9.588, 18.582], [5.932, 4.513, 9.619], [1.966, 0.193, 11.846], [3.558, 1.579, 7.71], [3.666, 2.724, 5.252], [0.602, 4.437, 17.14], [5.12, 9.748, 9.31], [4.426, 0.633, 12.288], [4.324, 0.111, 5.636], [2.386, 6.914, 5.857], [5.187, 4.408, 6.309], [7.48, 7.823, 7.743], [9.407, 1.691, 14.13], [4.714, 9.126, 6.181], [2.556, 3.998, 7.165], [8.15, 1.328, 15.134], [0.487, 5.96, 16.444], [7.005, 2.511, 15.216], [4.702, 0.2, 14.814], [6.7, 4.818, 6.686], [1.29, 4.928, 7.577], [9.515, 6.124, 15.81], [8.854, 9.539, 9.202], [6.33, 5.716, 23.76], [1.08, 8.47, 22.0], [1.611, 2.556, 16.16], [1.071, 5.742, 21.809], [6.696, 10.29, 13.199], [9.848, 7.109, 19.877], [10.009, 4.547, 20.08], [4.584, 8.472, 21.988], [4.582, 0.497, 21.803], [6.33, 0.466, 23.756], [1.668, 6.26, 15.345], [2.827, 5.717, 23.754], [9.832, 9.59, 22.297], [8.078, 1.753, 23.393], [0.869, 1.987, 17.93], [8.079, 7.002, 23.39], [1.169, 0.789, 19.731], [8.889, 5.54, 12.91], [3.775, 6.629, 17.727], [4.58, 1.754, 23.387], [4.578, 3.22, 21.998], [4.425, 0.675, 19.65], [6.319, 4.606, 20.146], [9.83, 8.155, 23.825], [3.819, 6.014, 13.756], [8.104, 0.726, 19.696], [6.328, 8.157, 23.812], [4.428, 5.671, 19.608], [4.579, 7.007, 23.382], [6.075, 7.031, 19.491], [6.327, 2.907, 23.821], [0.983, 8.824, 14.315], [1.076, 3.218, 21.997], [9.827, 5.713, 23.76], [8.086, 8.467, 22.0], [9.789, 8.68, 18.385], [9.825, 4.336, 22.29], [9.826, 2.905, 23.818], [2.697, 4.626, 20.116], [6.072, 5.805, 15.78], [8.001, 6.068, 19.634], [2.826, 4.338, 22.29], [9.712, 9.844, 20.126], [2.833, 8.156, 23.811], [7.823, 5.718, 14.757], [9.833, 0.464, 23.769], [9.826, 3.257, 18.512], [2.734, 7.1, 19.995], [2.827, 2.906, 23.817], [2.833, 9.589, 22.286], [8.085, 0.491, 21.812], [4.581, 5.742, 21.805], [10.416, 9.404, 16.516], [1.078, 1.753, 23.389], [2.834, 0.465, 23.754], [6.165, 1.818, 19.612], [3.103, 3.773, 15.767], [6.407, 9.826, 20.111], [6.535, 3.331, 18.349], [6.33, 4.338, 22.292], [8.076, 3.213, 21.997], [1.076, 7.004, 23.389], [0.83, 6.938, 17.793], [8.159, 4.632, 18.25], [8.077, 5.741, 21.808], [1.069, 5.923, 19.774], [8.253, 2.121, 18.166], [2.961, 9.751, 20.19], [1.075, 0.495, 21.808], [8.118, 9.936, 18.133], [6.336, 9.589, 22.286], [2.787, 8.391, 18.524], [2.158, 7.152, 13.574], [4.563, 9.392, 18.276], [9.908, 8.446, 12.228], [4.805, 4.371, 18.067], [5.345, 6.098, 12.513], [3.946, 1.14, 17.552], [6.85, 8.97, 14.597], [9.835, 6.579, 11.515], [6.119, 2.582, 16.528], [9.916, 1.876, 20.02], [8.12, 7.426, 18.065], [1.229, 6.329, 12.042], [6.604, 7.288, 13.544], [6.51, 8.658, 18.355], [8.054, 3.951, 12.037], [4.252, 5.266, 16.299], [3.394, 8.59, 12.793], [4.123, 10.29, 16.471], [2.846, 1.791, 19.934], [2.696, 8.888, 16.401], [5.968, 9.08, 16.35], [0.106, 2.49, 14.876], [9.523, 4.384, 10.743], [8.465, 7.088, 10.149]]}, "structure_after_r2SCAN": {"cell_angstrom": [10.5, 10.5, 29.0], "elements": "O O Si O O O O Si O O O Si O O O Si O Si Si O O O O O O O Si O Si Si O O O Si O O Si O Si O Si O O O O Si O O Si O Si O O O O Si O O Si O O Si Si O O Si Si O Si Si O O O O Hf O O O O O O O O O Hf Hf O Hf Hf O O Hf O Hf O O O Hf O Hf Hf O O O O O O Hf Hf O O O Hf Hf O O Hf O Hf O O Hf O O O Hf O O O O Hf Hf O Hf O O O Hf O O O O Hf Hf Sn O O O Sn O Sn Sn O O O O O Sn Ti Sn O Ti O O O O O O", "tags": "100010011000011001001011001001101010111110011001111100111000010011110011221211122212221211122112112121212221221112121211222212211112221121112121111111111111111111111111", "positions_angstrom": [[6.418, 8.92, 9.856], [10.329, 9.98, 5.4], [3.38, 1.358, 6.104], [6.757, 5.049, 8.297], [0.928, 9.925, 9.78], [6.169, 8.656, 5.6], [4.841, 9.188, 7.782], [3.353, 9.778, 11.732], [5.252, 5.756, 10.459], [3.032, 5.545, 5.175], [8.821, 7.913, 5.476], [7.364, 7.682, 6.144], [7.902, 3.769, 6.328], [9.927, 0.074, 13.337], [2.864, 1.72, 10.037], [0.332, 0.782, 6.219], [10.494, 8.426, 7.509], [4.167, 2.023, 9.099], [10.331, 9.633, 8.598], [9.469, 2.91, 8.324], [6.893, 3.638, 10.544], [4.723, 3.605, 8.924], [6.508, 4.664, 12.937], [5.315, 0.867, 9.379], [10.488, 4.592, 6.62], [1.016, 7.548, 5.21], [10.317, 3.396, 9.635], [3.54, 8.05, 5.838], [9.413, 3.357, 6.764], [9.895, 8.974, 13.396], [7.967, 3.691, 14.706], [0.295, 0.471, 7.822], [0.389, 2.055, 10.373], [10.304, 8.426, 5.878], [3.834, 9.344, 10.229], [1.853, 0.997, 5.783], [1.293, 9.422, 15.515], [8.714, 8.382, 14.345], [5.581, 0.64, 13.162], [8.811, 2.328, 12.538], [1.505, 0.851, 10.42], [9.912, 2.078, 5.896], [6.963, 6.157, 5.84], [6.047, 2.136, 13.517], [0.914, 4.501, 9.094], [3.625, 4.202, 5.941], [1.872, 6.428, 7.341], [2.025, 0.37, 15.303], [7.793, 8.276, 9.259], [1.092, 9.275, 18.267], [5.92, 4.518, 9.588], [1.962, 0.126, 11.82], [3.558, 1.579, 7.71], [3.666, 2.724, 5.252], [0.568, 4.231, 16.949], [5.116, 9.727, 9.295], [4.404, 0.469, 12.121], [4.324, 0.111, 5.636], [2.386, 6.914, 5.857], [5.187, 4.408, 6.309], [7.48, 7.823, 7.743], [9.378, 1.507, 13.834], [4.714, 9.126, 6.181], [2.556, 3.998, 7.165], [8.098, 1.172, 14.831], [0.444, 5.718, 16.186], [6.997, 2.407, 14.852], [5.043, -0.086, 14.545], [6.7, 4.818, 6.686], [1.29, 4.928, 7.577], [9.464, 5.952, 15.628], [8.863, 9.509, 9.219], [6.224, 5.338, 23.393], [0.974, 8.092, 21.632], [1.577, 2.288, 15.849], [0.966, 5.365, 21.441], [6.83, 10.17, 12.78], [9.769, 6.738, 19.486], [9.885, 4.183, 19.734], [4.478, 8.094, 21.62], [4.477, 0.119, 21.436], [6.225, 0.088, 23.388], [1.573, 5.977, 15.05], [2.722, 5.34, 23.387], [9.727, 9.212, 21.93], [7.972, 1.375, 23.025], [0.804, 1.692, 17.589], [7.973, 6.624, 23.022], [1.093, 0.463, 19.381], [8.796, 5.486, 12.776], [3.681, 6.303, 17.388], [4.474, 1.377, 23.019], [4.473, 2.843, 21.63], [4.361, 0.292, 19.311], [6.226, 4.24, 19.785], [9.724, 7.777, 23.457], [3.788, 5.873, 13.642], [8.001, 0.378, 19.332], [6.222, 7.78, 23.444], [4.319, 5.329, 19.265], [4.474, 6.629, 23.014], [5.983, 6.663, 19.161], [6.222, 2.529, 23.454], [0.939, 8.612, 14.048], [0.97, 2.84, 21.629], [9.721, 5.335, 23.393], [7.98, 8.089, 21.632], [9.704, 8.364, 18.033], [9.719, 3.959, 21.922], [9.721, 2.527, 23.45], [2.598, 4.254, 19.75], [6.026, 5.566, 15.614], [7.927, 5.706, 19.284], [2.721, 3.96, 21.922], [9.592, 9.472, 19.764], [2.727, 7.779, 23.444], [7.744, 5.646, 14.606], [9.727, 0.087, 23.402], [9.713, 2.903, 18.164], [2.628, 6.736, 19.649], [2.722, 2.528, 23.45], [2.727, 9.212, 21.919], [7.98, 0.113, 21.444], [4.475, 5.364, 21.437], [10.382, 9.258, 16.21], [0.972, 1.376, 23.022], [2.728, 0.088, 23.386], [6.081, 1.453, 19.269], [3.041, 3.503, 15.41], [6.305, 9.461, 19.754], [6.424, 3.004, 18.033], [6.224, 3.96, 21.924], [7.97, 2.836, 21.63], [0.971, 6.626, 23.021], [0.826, 6.732, 17.48], [8.059, 4.286, 17.89], [7.971, 5.363, 21.441], [0.984, 5.531, 19.395], [8.131, 1.782, 17.803], [2.877, 9.394, 19.834], [0.97, 0.117, 21.441], [8.017, 9.598, 17.769], [6.231, 9.212, 21.919], [2.668, 8.035, 18.179], [2.104, 6.954, 13.367], [4.471, 9.022, 17.935], [9.894, 8.278, 11.976], [4.676, 4.025, 17.739], [5.293, 6.089, 12.396], [4.069, 0.807, 17.175], [6.85, 8.992, 14.337], [9.801, 6.399, 11.335], [6.061, 2.51, 16.116], [9.803, 1.515, 19.646], [8.023, 7.091, 17.741], [1.201, 6.148, 11.831], [6.517, 7.24, 13.439], [6.423, 8.288, 18.041], [7.985, 3.86, 12.009], [4.203, 4.964, 15.965], [3.36, 8.416, 12.635], [4.191, 9.938, 16.145], [2.789, 1.429, 19.52], [2.658, 8.645, 16.06], [5.943, 8.745, 16.075], [0.055, 2.301, 14.617], [9.487, 4.341, 10.693], [8.397, 6.996, 10.057]]}, "run_times": ["melt and quench of 2 cells with the learned potential PET-MAD, 64 runs (168 atoms): 2,033 to 5,583 s each on 4 vCPUs (AMD EPYC, Intel Xeon).", "r²SCAN relaxation, 127 runs (168 atoms): 109 to 1,089 s each on 16 vCPUs (AMD EPYC, Intel Xeon).", "HSE06 single point, 3 runs (168 atoms): 490 to 1,494 s each on 16 vCPUs (AMD EPYC, Intel Xeon)."]}